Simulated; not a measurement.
{"formula": "Na2Mg2FeH8", "space_group": "Pbam", "property": "effective masses", "method": {"name": "r²SCAN without spin–orbit coupling or phonons, as the bare bands' conductivity masses, averaged over each edge's carriers at 300 K", "program": "The DFT code and BoltzTraP2 26.3.1"}, "notes": ["A carrier's mass is the harmonic mean over directions.", "The distance to the next band is the least at one k-point, among the states within 0.1 eV of the edge.", "A density-of-states mass gives the effective density of states at 300 K, and can lie under the conductivity mass where a band isn't parabolic.", "Coordinates of k are in the reciprocal axes of the conventional cell.", "The remaining notes are on the crystal's structure and ground state.", "The gap in r²SCAN is typically 20 to 30% too narrow, by our tests."], "caution": "Some of these results are doubtful; see the notes after them.", "structure": {"cell": {"a": 5.243, "b": 10.894, "c": 4.435}, "sites": [["Na", "4g", 0.0007, 0.3598, 0], ["Mg", "4h", 0.0371, 0.129, 0.5], ["Fe", "2a", 0, 0, 0], ["H", "4g", 0.0336, 0.1454, 0], ["H", "4h", 0.1449, 0.7191, 0.5], ["H", "8i", 0.216, 0.9882, 0.2436]], "relaxed_in": "r²SCAN", "starting_structure": "a calculated one from the Materials Cloud three-dimensional crystals database, as copied in the data set Massive Atomic Diversity"}, "values": {"electron_mass_mₑ": 1.1, "electron_masses_by_direction_mₑ": {"along c": 0.63, "along a": 0.92, "along b": 8.0}, "electron_density_of_states_mass_mₑ": 2.4, "effective_density_of_conduction_states_at_300_K_per_cm3": 9.3e+19, "conduction_bottom_at": "zone-boundary point k = (0.5, 0.5, 0.5)", "distance_to_the_next_conduction_band_eV": 0.0, "hole_mass_mₑ": 13, "hole_masses_by_direction_mₑ": {"along b": 11, "along c": 13, "along a": 16}, "hole_density_of_states_mass_mₑ": 11, "effective_density_of_valence_states_at_300_K_per_cm3": 9.5e+20, "valence_top_at": "Γ", "distance_to_the_next_valence_band_eV": 0.0}, "ground_state": {"method": "r²SCAN", "program": "dft", "energy_above_hull_meV_per_atom": 0, "magnetic_order": "none"}, "notes_on_the_results": {"notes": ["Two bands meet at the conduction bottom.", "HSE06 puts the conduction bottom at Γ, so the electrons' masses may differ from these.", "The gap of these bands, 2.36 eV, is well under HSE06's with spin–orbit coupling, 4.02, but HSE06 can overstate the gaps of such compounds, so either may be the nearer."], "on_the_method": {"known_error": "We have no test on bands as narrow as its holes', whose masses depend strongly on the functional, and whose real carriers often hop as small polarons."}}, "run_times": {"this_property": ["r²SCAN single point with band energies, 6 runs (26 atoms, 48 k-points): from 6 s (bands at 48 k-points) to 15 s (bands at 320 k-points) on 16 vCPUs, summing to 58 s.", "r²SCAN single point with band energies (26 atoms, 48 k-points, bands at 1 k-point): 12 s on 4 vCPUs (AMD EPYC).", "BoltzTraP2, band interpolation and Boltzmann transport (26 atoms, 9 bands, 544 irreducible k-points): 17 s on 4 vCPUs (Intel Xeon).", "Together these used 17 vCPU-minutes."]}}